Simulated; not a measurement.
{"formula": "Cs3NbSe4", "space_group": "Pnma", "property": "relaxed structure and formation energy", "method": {"name": "r²SCAN+rVV10", "program": "dft"}, "notes": ["A learned potential took the relaxation's first steps, and DFT finished it. No distortion of lower symmetry was looked for, except any that an order of spins or orbitals brings, so the crystal may be unstable against one.", "The hull is built from a list of measured and predicted phases of these elements, in the same method. Most of those were relaxed by a learned potential and then loosely by DFT, which in a few left the potential's cell as it was.", "In our tests the cohesive energies of 22 transition metals missed by 0.4 eV per atom on average, and a compound carries its elements' errors in proportion.", "A label such as Cs1 counts that element's sites, in the structure's order.", "The formation energy is relative to bcc Cs, bcc Nb and trigonal Se.", "The gap in r²SCAN+rVV10 is typically 20 to 30% too narrow, by our tests."], "caution": "Some of these results are doubtful; see the notes after them.", "values": {"formation_energy_eV_per_atom": -1.396, "energy_above_hull_meV_per_atom": 0, "cohesive_energy_eV_per_atom": 3.89, "band_gap_eV": 2.41, "gap_is_direct": true, "least_direct_gap_eV": 2.41, "density_g_per_cm3": 4.32, "volume_Å3_per_atom": 38.78, "magnetic_order": "none", "dimensions_of_bonding": 3, "is_polar": false, "nearest_neighbours_Å": {"Nb–Se": 2.4, "Cs–Se": 3.53}, "neighbours": {"Cs1": "7 Se at 3.53 to 4.18 Å and 2 Cs at 4.12 Å [2 more Se at 4.61 Å]", "Cs2": "7 Se at 3.58 to 3.80 Å", "Nb": "4 Se (3 at 2.40 and 1 at 2.41 Å) [NbSe₄ tetrahedron]", "Se1": "1 Nb at 2.41 Å and 6 Cs at 3.67 to 3.80 Å", "Se2": "1 Nb at 2.40 Å and 5 Cs (1 at 3.53, 2 at 3.58 and 2 at 3.62 Å)", "Se3": "1 Nb at 2.40 Å and 5 Cs at 3.64 to 4.18 Å"}, "lowest_mixture_of_other_formulas": [{"formula": "CsNbSe3", "space_group": "Cmc2_1", "share_of_atoms": 0.625, "formation_energy_eV_per_atom": -1.172, "structure_is_from": "Alexandria"}, {"formula": "Cs2Se", "space_group": "Pnma", "share_of_atoms": 0.375, "formation_energy_eV_per_atom": -1.319, "structure_is_from": "the Materials Project"}], "energy_above_that_mixture_meV_per_atom": -169}, "measured": ["Measured at an unlisted temperature: a = 10.293 Å, b = 11.909 Å and c = 10.252 Å (Krause et al., Acta Crystallographica C, 1999; COD 2008849). The relaxed volume is 1.3% smaller. In the measured cell, the relaxed fractional coordinates put every atom within 0.04 Å of its measured place.", "Measured: volume 39.27 Å³/atom (293 K, diffraction)."], "structure": {"cell": {"a": 10.241, "b": 11.822, "c": 10.249}, "sites": [["Cs", "4c", 0.1449, 0.25, 0.093], ["Cs", "8d", 0.0462, 0.5398, 0.2935], ["Nb", "4c", 0.2205, 0.25, 0.5203], ["Se", "4c", 0.0029, 0.25, 0.4303], ["Se", "4c", 0.2058, 0.25, 0.7536], ["Se", "8d", 0.1672, 0.5817, 0.9532]], "relaxed_in": "r²SCAN+rVV10", "before_relaxation": {"source": "a measured one from the Crystallography Open Database", "space_group": "Pnma", "cell": {"a": 10.293, "b": 11.909, "c": 10.252}, "sites": [["Cs", "4c", 0.1477, 0.25, 0.0909], ["Cs", "8d", 0.046, 0.5417, 0.2932], ["Nb", "4c", 0.2207, 0.25, 0.5182], ["Se", "4c", 0.005, 0.25, 0.4288], ["Se", "4c", 0.2065, 0.25, 0.7503], ["Se", "8d", 0.1679, 0.5834, 0.9512]]}}, "notes_on_the_results": {"notes": ["Learned potentials relaxed some other structures of this formula and put them higher, and DFT didn't calculate them, so one may still be lower. The nearest is in space group I-43m, and is estimated to lie about 55 meV per atom higher.", "The relaxed crystal is itself among the listed phases, and the Materials Project or the COD lists a sample in its space group.", "No moments survive from a start with parallel spins.", "The band gap is direct, at Γ."], "on_the_method": {"known_error": "On compounds with a large volume per atom in our tests, it missed measured formation enthalpies by 0.06 eV per atom and volumes by 1.7% on average. Its competing phases and elements may have used any of our builds. Put on one zero, their energies agreed within 0.13 meV per atom in nine of ten, but about one magnetic run in fifty ended in another state."}}, "run_times": {"relaxation_and_ground_state": ["The learned potential PET-MAD, first guess at the structure, which DFT may not use (32 atoms): 12 s on 4 vCPUs (AMD EPYC).", "r²SCAN+rVV10 single point (32 atoms, 8 k-points, spin-polarised): 22 s on 16 vCPUs (AMD EPYC).", "r²SCAN+rVV10 relaxation, 2 runs (32 atoms): 20 s (36 k-points, 2 steps) and 29 s (8 k-points, 6 steps) on 16 vCPUs (AMD EPYC).", "r²SCAN+rVV10 single point with band energies, 2 runs (32 atoms, 8 k-points): 13 s (bands at 4 k-points) and 54 s (bands at 46 k-points) on 16 vCPUs (AMD EPYC).", "Together these used 38 vCPU-minutes."]}}